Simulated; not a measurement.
{"formula": "Mn4GeSe8", "space_group": "F-43m", "property": "electric field gradients and quadrupole couplings", "method": {"name": "r²SCAN", "program": "dft", "known_error": "In our tests on 74 crystals, none a known magnet or with a U, 83 quadrupole couplings lay typically 10% from the measured ones, but small ones can be far off, and in four salts with nearly degenerate d orbitals Fe's Mössbauer splittings were mostly 1.6 to 3 times too large."}, "notes": ["The gradients are for atoms at rest. Vzz is the tensor's principal value of largest size. A coupling is the size of eQVzz/h, for the isotope's tabulated quadrupole moment Q (Stone, IAEA, INDC(NDS)-0833, 2021). A site's number counts its element's sites in the structure's order.", "The gradients are those of the magnetic state, whose order, uneven filling of the orbitals or slight distortion can give a site a gradient or an asymmetry that the structure's symmetry forbids. Where it makes a site's atoms differ, the largest is given. An NQR line leaves out the hyperfine field of that order, which would split it.", "The remaining notes are on the crystal's structure and ground state.", "Without a U, r²SCAN can turn an insulating sulfide or selenide with moments into a metal, as r²SCAN did GaV₄S₈ in our tests, though most such metals had no gap in HSE06 either.", "r²SCAN can give a metal moments that are too large, or that the real one lacks, and can choose the wrong order."], "caution": "Some of these results are doubtful; see the notes after them.", "structure": {"cell": {"a": 10.528}, "sites": [["Mn", "16e", 0.3841, 0.3841, 0.3841], ["Ge", "4a", 0, 0, 0], ["Se", "16e", 0.1359, 0.1359, 0.1359], ["Se", "16e", 0.6221, 0.6221, 0.6221]], "relaxed_in": "r²SCAN", "starting_structure": "a guess, made by putting other elements into another crystal's structure, and relaxing or resizing it with learned potentials"}, "values": {"sites": {"Mn": {"Vzz_1e21_V_per_m2": 0.13, "asymmetry": 0.0, "Vzz_axis": "along ⟨111⟩", "isotope": "55Mn", "quadrupole_coupling_size_MHz": 1.01, "highest_NQR_line_MHz": 0.302}, "Ge": {"Vzz_1e21_V_per_m2": 0.0}, "Se1": {"Vzz_1e21_V_per_m2": 24.4, "asymmetry": 0.0}, "Se2": {"Vzz_1e21_V_per_m2": 4.43, "asymmetry": 0.0}}}, "ground_state": {"method": "r²SCAN", "program": "dft", "energy_above_hull_meV_per_atom": 50, "magnetic_order": "ferromagnetic"}, "notes_on_the_results": {"notes": ["At Mn, a coarser mesh of k-points changes the gradient by 15%.", "Among the atoms of Mn, Vzz lies along 4 different directions.", "By Löwdin's projections, Mn's d orbitals hold 5.38 electrons, and dxy + dx²−y² − (dxz + dyz)/2 − dz² is −0.02, with z along the axis of Vzz. These counts move charge from anions to cations, so they compare only between sites with like neighbours, and to about 0.03 electron. A positive imbalance makes Vzz more positive, but uneven p orbitals, which aren't counted, often outweigh it.", "At Se1 and Se2, a coarser mesh of k-points may change the gradient by up to a quarter, or by 0.04 × 10²¹ V/m² where it is small."]}, "run_times": {"this_property": ["r²SCAN single point with electric field gradients (13 atoms, 9×9×9 k-mesh, spin-polarised): 44 s on 16 vCPUs (AMD EPYC).", "r²SCAN single point with electric field gradients (13 atoms, 7×7×7 k-mesh, spin-polarised): 94 s on 4 vCPUs (AMD EPYC).", "r²SCAN single point (13 atoms, 7×7×7 k-mesh, spin-polarised): 1.8 min on 4 vCPUs (AMD EPYC).", "Together these used 25 vCPU-minutes."]}}